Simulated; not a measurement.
{"formula": "LaMg3Al8", "space_group": "P3m1", "property": "orbital make-up of the electronic states", "method": {"name": "r²SCAN, with Löwdin's projections of the states", "program": "our DFT code", "known_error": "In our tests on 61 crystals, our DFT code and VASP agreed within 0.05 eV on a centre and 1 point on a share nine times in ten, but another choice of orbitals often changes a share by 10 to 60% of itself, and typically moves a centre by 0.1 eV, or by 0.3 for an early metal's d and 0.7 for a metal's p."}, "notes": ["Our DFT code projects the states on free atoms' orbitals, made orthogonal by Löwdin's method, and our own script averages over energy, so counts and shares are approximate.", "A shell's centre is the mean energy of the middle 80% of its filled states, over all its element's atoms, and its marks are the means around their 10% and 90% points. Its count includes its share of the bonds, so a formally empty shell has one too.", "Energies are from the Fermi level, and states are counted down to −12 eV, or −17 for La 5d and Al 3p. A shell may have gaps between its marks, so its centre is a mean and needn't be a level. Weight in a distant band can pull a mark far out, and the centre too.", "Densities of states are of both spins, and are converged to about 5%, except beside narrow peaks and in dips. Those at the Fermi level are averaged over about 0.1 eV, so beside a steep edge they take in its tail.", "The rest of the states lies in shells that aren't named, such as most elements' outer s, or in no orbital, as between the atoms. Most metals' empty p shells aren't projected on, so their neighbours' counts and shares take in part of that weight.", "The d shell of La is wide enough to take in part of the neighbours' states, so its weight in the filled states and at the Fermi level can be too high.", "The f shell of La is empty in the free atom, so its count is mixed in from other states, and its weight in the filled states and at the Fermi level depends much on the projection."], "structure": {"cell": {"a": 5.545, "c": 8.787}, "sites": [["La", "1a", 0, 0, 0], ["Mg", "1a", 0, 0, 0.3798], ["Mg", "1b", "1/3", "2/3", 0.4997], ["Mg", "1b", "1/3", "2/3", 0.8574], ["Al", "1c", "2/3", "1/3", 0.4432], ["Al", "1c", "2/3", "1/3", 0.9361], ["Al", "3d", 0.4961, 0.5039, 0.1937], ["Al", "3d", 0.8377, 0.1623, 0.6811]], "relaxed_in": "r²SCAN", "starting_structure": "a calculated one from the Alexandria database"}, "values": {"filled_shells": {"La 5d": {"electrons_per_atom": 2.8, "centre_eV": -2.25, "lower_mark_eV": -5.8, "upper_mark_eV": -0.3}, "La 4f": {"electrons_per_atom": 0.2, "centre_eV": -1.35, "lower_mark_eV": -4.0, "upper_mark_eV": -0.2}, "Al 3p": {"electrons_per_atom": 2.4, "centre_eV": -3.59, "lower_mark_eV": -7.7, "upper_mark_eV": -0.8}}, "states_at_the_fermi_level_per_eV_per_atom": 0.34, "mean_states_per_eV_per_atom_in_ranges_from_the_fermi_level": {"−1.5 to 0 eV": 0.39, "−0.3 to 0 eV": 0.41, "0 to 0.3 eV": 0.34, "0 to 1.5 eV": 0.46}, "shares_at_the_fermi_level_percent": {"Al 3p": 47, "La 5d": 15, "La 4f": 2, "the rest": 35}, "states_at_the_fermi_level_per_eV_per_atom_of_its_element": {"La 5d": 0.61, "La 4f": 0.091, "Al 3p": 0.24}}, "ground_state": {"method": "r²SCAN", "program": "our DFT code", "energy_above_hull_meV_per_atom": 25, "magnetic_order": "none"}, "notes_on_the_results": {"notes": ["Within 1.5 eV of the Fermi level the density of states, per eV and atom and averaged over about 0.1 eV, is highest (0.61) at +0.80 eV. Within 1.5 eV of the Fermi level it is lowest (0.31) at −1.35 eV."]}, "run_times": {"this_property": ["Our DFT code, r²SCAN single point with density of states (12 atoms, 256 k-points, 1,568-point k-mesh for the density of states): 29 s on 16 vCPUs (AMD EPYC)."]}}